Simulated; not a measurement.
{"formula": "La3Mg3PdPt2", "space_group": "P-62m", "property": "relaxed structure and formation energy", "method": {"name": "r²SCAN", "program": "our DFT code", "known_error": "On alloys and other crystals with few anions or none in our tests, it missed measured formation enthalpies by 0.05 eV per atom and volumes by 1.5% on average. Its competing phases and elements may have used any of our builds. Put on one zero, their energies agreed within 0.13 meV per atom in nine of ten, but about one magnetic run in fifty ended in another state."}, "notes": ["A learned potential took the relaxation's first steps, and DFT finished it. No distortion of lower symmetry was looked for, except any that an order of spins or orbitals brings, so the crystal may be unstable against one.", "The values with spin–orbit coupling rest on a further run, with no atom moved. All the others leave it out. In our tests on six compounds, our DFT code and VASP differed by 0.01 eV per atom on average in the coupling's effect on the formation energy.", "The hull is built from a list of measured and predicted phases of these elements, in the same method. Most of those were relaxed by a learned potential and then loosely by DFT, which in a few left the potential's cell as it was.", "In our tests the cohesive energies of 22 transition metals missed by 0.4 eV per atom on average, and a compound carries its elements' errors in proportion.", "The states at the Fermi level are averaged over about 0.1 eV.", "Our list of phases has no other structure of this formula, so none was compared."], "structure": {"cell": {"a": 7.727, "c": 4.127}, "sites": [["La", "3f", 0.4204, 0, 0], ["Mg", "3g", 0.7652, 0, 0.5], ["Pd", "1a", 0, 0, 0], ["Pt", "2d", "1/3", "2/3", 0.5]], "relaxed_in": "r²SCAN", "before_relaxation": {"source": "a calculated one from the Open Quantum Materials Database", "space_group": "P-62m", "cell": {"a": 7.716, "c": 4.149}, "sites": [["La", "3f", 0.4184, 0, 0], ["Mg", "3g", 0.7626, 0, 0.5], ["Pd", "1a", 0, 0, 0], ["Pt", "2d", "1/3", "2/3", 0.5]]}}, "values": {"formation_energy_eV_per_atom": -0.864, "energy_above_hull_meV_per_atom": 0, "cohesive_energy_eV_per_atom": 4.46, "band_gap_eV": 0.0, "states_at_fermi_level_per_eV_per_atom": 0.75, "unenhanced_sommerfeld_coefficient_mJ_per_K2_per_mol_of_atoms": 1.77, "density_g_per_cm3": 7.67, "volume_Å3_per_atom": 23.71, "magnetic_order": "none", "formation_energy_with_spin_orbit_eV_per_atom": -0.851, "band_gap_with_spin_orbit_eV": 0.0, "states_at_fermi_level_with_spin_orbit_per_eV_per_atom": 0.76, "dimensions_of_bonding": 3, "is_polar": false, "nearest_neighbours_Å": {"Mg–Pd": 2.75, "Mg–Pt": 3.03, "La–Pt": 3.1}, "neighbours": {"La": "4 Pt at 3.10 Å, 1 Pd at 3.25 Å, 6 Mg (2 at 3.37 and 4 at 3.49 Å) and 6 La (4 at 4.01 and 2 at 4.13 Å)", "Mg": "2 Pd at 2.75 Å (97° apart), 2 Pt at 3.03 Å, 2 Mg at 3.14 Å and 6 La (2 at 3.37 and 4 at 3.49 Å)", "Pd": "6 Mg at 2.75 Å and 3 La at 3.25 Å", "Pt": "3 Mg at 3.03 Å and 6 La at 3.10 Å"}, "lowest_mixture_of_other_formulas": [{"formula": "LaMgPt", "space_group": "P-62m", "share_of_atoms": 0.667, "formation_energy_eV_per_atom": -0.959, "structure_is_by_analogy": true}, {"formula": "LaMgPd", "space_group": "P-62m", "share_of_atoms": 0.333, "formation_energy_eV_per_atom": -0.659, "structure_is_from": "the Materials Project"}], "energy_above_that_mixture_meV_per_atom": -5}, "notes_on_the_results": {"notes": ["The formation energy is relative to double hcp La, hcp Mg, fcc Pd (ferromagnetic in r²SCAN, unlike the real metal; the moments lower that metal by about 10 meV per Pd atom) and fcc Pt.", "The relaxed crystal is itself among the listed phases, one from OQMD.", "No lower state came from starting with parallel or opposed spins."]}, "run_times": {"relaxation_and_ground_state": ["The learned potential PET-MAD, first guess at the structure, which DFT may not use (9 atoms): 10 s on 4 vCPUs (Intel Xeon).", "Our DFT code, r²SCAN single point, 10 runs (9 atoms): from 12 s (225 k-points, light settings) to 40 s (225 k-points, spin-polarised, light settings) on 4 vCPUs (AMD EPYC), summing to 3.6 min.", "Our DFT code, r²SCAN single point, 4 runs (18 atoms, spin-polarised, light settings): from 18 s (5×5×5 k-mesh) to 38 s (162 k-points) on 16 vCPUs (AMD EPYC), summing to 1.9 min.", "Our DFT code, r²SCAN relaxation (9 atoms, 225 k-points, 5 steps): 26 s on 4 vCPUs (AMD EPYC).", "Our DFT code, r²SCAN single point with band energies (9 atoms, 250 k-points, bands at 120 k-points): 14 s on 16 vCPUs (AMD EPYC).", "Our DFT code, r²SCAN single point with density of states (9 atoms, 112 k-points, 896-point k-mesh for the density of states): 26 s on 4 vCPUs (AMD EPYC).", "Our DFT code, r²SCAN+SOC single point with density of states (9 atoms, 112 k-points, 896-point k-mesh for the density of states): 32 s on 16 vCPUs (AMD EPYC).", "Together these used 62 vCPU-minutes."]}}